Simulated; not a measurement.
{"formula": "TiV3O8", "space_group": "Cc", "property": "band gap", "method": {"name": "HSE06, without phonons or spin–orbit coupling", "program": "dft", "known_error": "In our tests on seven magnetic oxides of Ti or V, HSE06's gap was 0.9 to 2.2 eV wider than the measured one."}, "notes": ["The least direct gap is taken within one spin.", "HSE06 can hold up moments and open a false gap in a compound that is really a metal, as many with one d electron or a mixed valence are.", "Coordinates of k are in the reciprocal axes of the conventional cell.", "The remaining notes are on the crystal's structure and ground state.", "r²SCAN+U can choose the wrong magnetic order, or give one to a crystal that really has none.", "A U can give moments to a compound with one d electron that really has none, as it does the metal SrVO₃, and VO₂, whose ions really pair."], "structure": {"cell": {"a": 12.207, "b": 3.712, "c": 12.876, "beta": 107.42}, "sites": [["Ti", "4a", 0, 0.005, 0], ["V", "4a", 0.0869, 0.0465, 0.2916], ["V", "4a", 0.2915, 0.0505, 0.9815], ["V", "4a", 0.3818, 0.0007, 0.2733], ["O", "4a", 0.0519, 0.4941, 0.7898], ["O", "4a", 0.0569, 0.0002, 0.14], ["O", "4a", 0.1335, 0.0014, 0.4539], ["O", "4a", 0.2467, -0.0047, 0.8243], ["O", "4a", 0.3221, 0.497, 0.4901], ["O", "4a", 0.3248, -0.0005, 0.1399], ["O", "4a", 0.4246, 0.4984, 0.8105], ["O", "4a", 0.4531, 0.0036, 0.9672]], "relaxed_in": "r²SCAN+U (U = 1.4 eV on Ti and 1 eV on V)", "starting_structure": "a calculated one from the Alexandria database"}, "values": {"band_gap_eV": 1.91, "gap_type": "indirect", "valence_top_at": "zone-boundary point k = (0.5, 0.5, 0)", "conduction_bottom_at": "Γ", "least_direct_gap_eV": 2.35, "least_direct_gap_at": "Γ", "sizes_of_the_largest_moments_within_atomic_spheres_μB": {"V": 0.77}}, "ground_state": {"method": "r²SCAN+U", "program": "dft", "energy_above_hull_meV_per_atom": 18, "band_gap_eV": 0.39, "magnetic_order": "ferromagnetic"}, "notes_on_the_results": {"notes": ["Both edges belong to the majority spin."]}, "run_times": {"this_property": ["HSE06 single point with band energies (24 atoms, 36 k-points, bands at 3 k-points, spin-polarised): 2.3 min on 16 vCPUs (AMD EPYC)."]}}